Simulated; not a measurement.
{"material": "A free film of wurtzite (P6₃mc) AlN with (10-10) faces, 5 layers of cations thick, at its crystal's own lattice, bare", "series": ["A free film of wurtzite (P6₃mc) AlN with (10-10) faces, at its crystal's own lattice, bare. What changes is the thickness.", "A free film of a compound in the phase wurtzite (P6₃mc) with (10-10) faces, 5 layers of cations thick, at its crystal's own lattice, bare. What changes is the compound."], "method": "Plane-wave PAW DFT in VASP 6.6.1, with static nuclei and a 600 eV cutoff, on a neutral periodic film of Al10N10 with 14 Å of vacuum and a dipole correction. It was cut from the crystal's r²SCAN+rVV10 structure (indexed on a cell of 3.102, 3.102 and 4.970 Å at 90.0°, 90.0° and 120.0°), with a face of 3.102 × 4.970 Å at 90.0°. Energies are on a 4×2 k-mesh that is shifted off Γ. Levels are on a 4×4 one with Γ, which can miss a band's edge, and so are HSE06's energies, as differences from r²SCAN+rVV10's. One-shot HSE06 is HSE06's energy and levels on r²SCAN+rVV10's orbitals, without self-consistency. There is no vibrational energy, substrate or electrode. The learned potential PET-MAD, with an electrostatic term of ours, relaxed 231 arrangements of a face on 2 cuts of the crystal, with the inside held, and then 23 whole films. It also relaxed 2 starts made from the forms that like films take at another thickness or strain, in a smaller cell or in a like compound. With steps from PET-MAD, r²SCAN+rVV10 relaxed 2 structures, and this is the lowest that keeps the phase. The others ended +0.00 eV from it. No larger cell was searched, and no other phase unless this film or a like one fell into it. Every atom was free, with no symmetry. The other functionals' values are single points on that structure and on its crystal's. By our own marks, a film keeps its phase if at most a twentieth of its middle layers' bonds break, as few are new, and as vectors they lie within 0.28 Å of the crystal's on average. A bond that moves by over 1.2 Å counts as broken.", "known_errors": ["r²SCAN+rVV10's bare surface energies, as means over Wulff shapes, against 17 measured on oxides, nearly all by calorimetry on powders: 28% off on average (our mark is 25%), and 7 are too large in size; the changes between them are 79% off (mark 50%), and 37 of 49 go the right way. This missed our marks. The measurements disagree too: monoclinic ZrO2 has 3.45 J/m² by its heat of solution (Radha et al., 2009), and 1.93 by that of adsorbing water (Drazin and Castro, 2015).", "r²SCAN+rVV10's shifts of the outer atoms, against 18 from diffraction on TiO2, Al2O3, MgO and ZnO: 64% off on average (our mark is 40%), and 12 are too large in size; 16 of 18 have the right sign. This missed our marks.", "The crystals' ionisation energies in HSE06, one-shot or self-consistent, against 9 from photoemission on oxides and GaN: 7% off on average (our mark is 10%), and 3 are too large in size; the changes between them are 71% off (mark 50%), and 24 of 27 go the right way. This missed our marks.", "A search with twice the effort, from another seed, found a lower form, by over 0.02 J/m², in 0 of 40 bare films that keep their phase. The largest gain was 0.00 J/m², or 0% of their mean surface energy.", "The records give the forms so found, but a film with no such start may have missed as much.", "In PBEsol, Quantum ESPRESSO's energies for each area differ from VASP's by 1.1% on average, in 82 of our bare films.", "On average over the 39 of our bare AlN films that had both, one-shot HSE06 differs from self-consistent HSE06 by 0.2% in the energy for each area, +0.12 eV (+1.9%) in the ionisation energy and +0.01 eV (+0.3%) in the gap."], "thickness_at_the_crystal's_density_nm": 1.34, "r²SCAN+rVV10_phase": "Of the 16 bonds that its middle has as cut, it has broken 0, and it has made 0 new. As vectors they lie 0.04 Å from the crystal's. The coordination there is 4.0. So it keeps its phase.", "energies": {"about": "The film's energy over that of its crystal, for the area of its two faces, so it's their mean.", "surface_energy_J_per_m2": {"r²SCAN+rVV10": 2.64, "r²SCAN": 2.438, "PBEsol": 2.394, "LDA": 2.48, "one-shot HSE06": 2.354, "HSE06": 2.348, "spread_as_percent_of_the_main_value": 11}, "the_compound's_usual_phase": "wurtzite (P6₃mc)", "the_film's_energy_over_that_phase's_crystal_meV_per_cation": {"r²SCAN+rVV10": 508.0, "r²SCAN": 469.2, "PBEsol": 460.6, "LDA": 477.2, "one-shot HSE06": 452.9, "HSE06": 451.9}}, "r²SCAN+rVV10_stress": {"about": "The film's stress beyond its crystal's, as the mean of its two faces. It's positive where a face would shrink, and x is along the cell's first axis.", "surface_stress_N_per_m": {"xx": -3.77, "yy": -5.81, "xy": 0.0}}, "r²SCAN+rVV10_polarisation": {"cations'_mean_shift_against_the_anions_along_x_y_and_the_normal_A": {"in_the_crystal": [0.0, 0.588, 0.0], "in_the_film's_middle": [0.0, 0.592, 0.0]}, "about_that_shift": "The film's is the crystal's, plus the mean change in each middle cation's offset from the centre of the 5 anions that are its nearest in the unstrained crystal.", "that_shift_in_the_middle_along_the_crystal's_as_percent_of_it": 101}, "levels_eV": {"the_top's_vacuum_over_the_bottom's": {"r²SCAN+rVV10": 0.0, "r²SCAN": 0.0, "PBEsol": 0.0, "LDA": 0.0, "HSE06": 0.0}, "about_the_edges": "Against the vacuum beside each face. The film's own edges are its last filled and first empty levels, wherever in the film they lie. The crystal's edges are those of the bulk, placed by the mean potential at the middle layers' cations, so they leave out surface states and confinement.", "the_film's_own_edges": {"r²SCAN+rVV10": {"top": {"ionisation_energy": 6.05, "electron_affinity": 2.47}, "bottom": {"ionisation_energy": 6.05, "electron_affinity": 2.47}, "gap": 3.58}, "one-shot HSE06": {"top": {"ionisation_energy": 6.63, "electron_affinity": 2.32}, "bottom": {"ionisation_energy": 6.63, "electron_affinity": 2.32}, "gap": 4.31}, "HSE06": {"top": {"ionisation_energy": 6.52, "electron_affinity": 2.21}, "bottom": {"ionisation_energy": 6.52, "electron_affinity": 2.21}, "gap": 4.31}}, "the_crystal's_edges": {"r²SCAN+rVV10": {"top": {"ionisation_energy": 6.4, "electron_affinity": 1.49}, "bottom": {"ionisation_energy": 6.4, "electron_affinity": 1.49}, "gap": 4.92}, "one-shot HSE06": {"top": {"ionisation_energy": 6.97, "electron_affinity": 1.37}, "bottom": {"ionisation_energy": 6.97, "electron_affinity": 1.37}, "gap": 5.6}, "HSE06": {"top": {"ionisation_energy": 6.85, "electron_affinity": 1.21}, "bottom": {"ionisation_energy": 6.85, "electron_affinity": 1.21}, "gap": 5.64}}, "a_triplet's_energy_over_this_state_in_r²SCAN+rVV10": "about 4.1. "}, "r²SCAN+rVV10_structure": {"about": "Coordinations are Hoppe's effective ones, with their weighted bond lengths. An anion's charge is Bader's, with its hydrogens'. A face's anions are those down to 1.2 Å under its outer layer of cations.", "space_group_within_0.05_A": "Pmn2_1", "its_cut_leaves_two_like_faces": true, "the_crystal": {"coordination": 4.0, "bond_A": 1.888, "bader_charge_e": 2.42, "anions": ["2 N on 4 cations at 1.89 Å, -2.42 e"]}, "layers_of_cations_from_the_top": {"coordination": [3.4, 4.0, 4.0, 4.0, 3.4], "bond_A": [1.824, 1.877, 1.888, 1.877, 1.824], "bader_charge_e": [2.39, 2.42, 2.42, 2.42, 2.39]}, "spacings_between_them_A": [2.626, 2.658, 2.658, 2.627], "their_changes_from_the_crystal's_percent": [-2.2, -1.0, -1.0, -2.2], "each_face's_anions_and_any_foreign_ones_inside": {"top": ["1 N on 3 cations at 1.79 Å, -2.34 e", "1 N on 4 cations at 1.86 Å, -2.43 e"], "bottom": ["1 N on 3 cations at 1.79 Å, -2.34 e", "1 N on 4 cations at 1.86 Å, -2.43 e"]}, "cell_A": [[3.102, 0.0, 0.0], [0.0, 4.97, 0.0], [0.0, 0.0, 25.6]], "fractional_positions": {"N": "0.5020 0.9693 0.7256; 0.0020 0.4701 0.6941; 0.0020 0.8743 0.6212; 0.5020 0.3717 0.5874; 0.5020 0.8734 0.5175; 0.0020 0.3734 0.4825; 0.0020 0.8717 0.4126; 0.5020 0.3742 0.3788; 0.5020 0.9700 0.3059; 0.0020 0.4691 0.2744", "Al": "0.5020 0.3170 0.7154; 0.0020 0.8507 0.6975; 0.0020 0.4980 0.6194; 0.5020 0.9911 0.5883; 0.5020 0.4921 0.5169; 0.0020 0.9921 0.4831; 0.0020 0.4910 0.4117; 0.5020 0.9980 0.3806; 0.5020 0.3505 0.3025; 0.0020 0.8168 0.2847"}}, "run_times": ["a crystal's r²SCAN+rVV10 relaxation in VASP, with steps from PET-MAD (4 atoms): 162 s on 8 vCPUs (AMD EPYC).", "a search of the faces with the learned potential PET-MAD, 3 runs (20 atoms): 69 to 95 s each on 16 vCPUs (AMD EPYC, Intel Xeon).", "a film's r²SCAN+rVV10 relaxation in VASP, with steps from PET-MAD, 2 runs (20 atoms): 149 to 281 s each on 16 vCPUs (AMD EPYC, Intel Xeon).", "relaxations with the learned potential PET-MAD, 2 runs (20 atoms): 20 to 26 s each on 8 vCPUs (AMD EPYC, Intel Xeon).", "a film's single points in VASP, in r²SCAN+rVV10, r²SCAN, PBEsol and the LDA, with Bader's charges by critic2 (20 atoms): 188 s on 16 vCPUs (AMD EPYC).", "a film's r²SCAN+rVV10 single point in VASP, as a triplet (20 atoms): 643 s on 16 vCPUs (AMD EPYC).", "a film's one-shot HSE06 single point in VASP, after one in r²SCAN+rVV10 (20 atoms): 169 s on 16 vCPUs (AMD EPYC).", "a film's HSE06 single point in VASP, after one in r²SCAN+rVV10 (20 atoms): 495 s on 32 vCPUs (AMD EPYC).", "a crystal's single points in VASP, in r²SCAN+rVV10, r²SCAN, PBEsol and the LDA, with Bader's charges by critic2, 2 runs (4 atoms): 93 to 229 s each on 8 vCPUs (AMD EPYC).", "a crystal's one-shot HSE06 single point in VASP, after one in r²SCAN+rVV10, 2 runs (4 atoms): 56 to 73 s each on 8 vCPUs (AMD EPYC).", "a crystal's HSE06 single point in VASP, after one in r²SCAN+rVV10, 2 runs (4 atoms): 214 to 232 s each on 16 vCPUs (AMD EPYC)."]}